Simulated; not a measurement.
{"stack_from_the_bottom_up": "C54 TiSi2(001) | IrAl(110)", "subject": "The electrical resistance and the adhesion of a clean, sharp join of two conductors, as at the floor of a via in a chip's wiring.", "series": ["Sharp joins with C54 TiSi2(001) (what changes is the other conductor, and with it the match of the lattices)", "Sharp joins with IrAl(110) (what changes is the other conductor, and with it the match of the lattices)"], "method": {"structure": "Plane-wave PAW r²SCAN in our DFT code, at 0 K, with a smooth cutoff centred on 570 eV and no spin–orbit coupling. The slab has 153 atoms and 100 Å², with vacuum beyond it and a dipole correction. Its crystals share one plane lattice, at which each bulk was relaxed along the normal. Each lead's outer planes keep that bulk's spacing, and the upper ones move as one block. The rest was relaxed with 8 k-points in the plane and 0.2 eV of Gaussian smearing, without spin.", "search": "The learned potentials PET-MAD-XS and PET-MAD proposed forms, in 360 relaxations and short anneals. Those varied each crystal's translation and twin, and the number of each lead's atoms at its face (by whole formula units), which come from or go to its bulk. 2 of 2 independent searches ended within 0.01 J/m² of PET-MAD's lowest. r²SCAN relaxed 7 forms, and the lowest that kept both leads' crystals whole is given, whose start PET-MAD had put 0.04 J/m² over its own. The faces, their terminations and orientation, and the repeat were chosen, and not searched. The interfaces were kept sharp, so mixing and reaction weren't tried.", "resistance": "Landauer transmission at zero bias between two semi-infinite perfect crystals, from plane-wave PAW DFT in our DFT code, in r²SCAN, PBEsol, LAK (the meta-GGA of Lebeda, Aschebrock and Kümmel) and PBEsol+SOC (with spin–orbit coupling), all on one structure. The junction's potential comes from a slab of 323 atoms, with about 15 Å or more of each crystal, k-points that span 38 Å or more, a Gaussian smearing of 0.1 eV and no search for lower electronic states. Each crystal's potential comes from a bulk run of its own. The plane waves fade out smoothly around 570 eV in r²SCAN, 330 eV in PBEsol, 570 eV in LAK and 330 eV in PBEsol+SOC. The conductance per area, G, is averaged over the electrons' energies at 300 K, with the atoms at rest, and is summed over 50 inequivalent k-points in r²SCAN, on a fixed mesh of 12×8. With G₁ and G₂ the perfect crystals' ballistic conductances, the specific resistance is 1/G − (1/G₁ + 1/G₂)/2, a formula that takes the arriving electrons' directions to be randomised. 1 fΩ m² is 10⁻¹⁵ Ω m².", "adhesion": "The work of adhesion parts two materials. A bare lead is left with a perfect, pure face, for which any atoms come from or go to its bulk. Each half keeps the stack's plane lattice, and was shaken and relaxed by r²SCAN, with no search for reconstructions. The energies are single points with 20 k-points and 0.15 eV of smearing, extrapolated to none, each with a search for lower electronic states, which tries other magnetic orders in r²SCAN only. PBEsol and RPBE use r²SCAN's structures, scaled evenly to their own mean volume of the two leads."}, "checks_and_errors": {"resistance": "This method missed its lab check. On sharp joins of 27 pairs of elemental metals, the main method differed from the resistances measured in cold, mostly sputtered multilayers by a factor of 1.8 on average, with 16 too high, and several off by over threefold. A magnet counted by a quarter of the sum of its two spins' resistances. Without the 4 pairs that mix most in those samples the mean factor was 1.6. Where two pairs' measurements differ by over 75%, it ordered them rightly 83% of the time. Through a layer of h-BN it was many orders of magnitude under the one measurement, whose transferred sheet may not have been in clean contact. We found no usable measurement for a conducting liner, a residue or a compound's join. As a second code, SIESTA with TBtrans repeated 88 of our smaller junctions in PBEsol, on the same structures and by the same formula. Of those, 53 had a liner or residue, and 81 were drawn at random. It gave no result on 2 more. It hadn't finished 2 more. Our DFT code's whole resistance differed from SIESTA's by a median 1.9%, and by at most 17%.", "adhesion": "Works of adhesion missed our lab check, on 12 similar pairs, nearly all with Cu. Clean cells at 0 K differed from the measurements, most of which were made hot, by 99% of their size on average (10 too high).", "our_tests_of_these_stacks": "In 12 stacks, longer leads with refined k-points moved the resistance by under 4%, but by 9% through graphene. In eight, denser k-points moved the work by under 1%. Relaxing 4 Å more of each lead moved the work by up to 3%, and the resistance by up to 4% in six joins and by 5, 9 and 21% through three crystalline films. In 12 joins drawn at random, a search of twice the effort from another seed found a form over 0.01 J/m² lower once, by 0.02 J/m². Another orientation can change both values far more. ", "limits": "A real join is often rough, mixed or contaminated. A small repeat has no widely spaced misfit dislocations, and fixes the crystals' orientation and strain."}, "layers_in_r²SCAN": {"lower TiSi2": {"crystal": "C54", "axes_of_its_indices_A": [4.8, 8.2, 8.5], "surface_cells": 5, "principal_strains_in_the_plane_percent": [1.2, 0.3], "strain_along_the_normal_percent": -0.2}, "upper IrAl": {"crystal": "CsCl type", "surface_cells": 8, "principal_strains_in_the_plane_percent": [-0.3, -1.2], "strain_along_the_normal_percent": 0.6, "least_angle_between_its_closest_rows_and_those_of_the_crystal_below_deg": 23}, "atoms_added_to_the_lower_and_the_upper_lead's_perfect_face": [0, -2]}, "resistance": {"by_method": {"r²SCAN": {"specific_resistance_fOhm_m2": 6.18, "conductance_per_fOhm_m2": 0.1143, "perfect_crystal's_ballistic_conductance_per_fOhm_m2": {"lower TiSi2": 0.524, "upper IrAl": 0.31}, "percent_of_channels_reflected": {"lower TiSi2": 78.2, "upper IrAl": 63.1}, "percent_that_must_reflect_for_want_of_a_channel_at_the_same_wavevector_of_this_cell": {"lower TiSi2": 42.0, "upper IrAl": 1.0}, "change_in_the_resistance_on_every_other_k_point_percent": 4.9}, "PBEsol": {"specific_resistance_fOhm_m2": 5.78, "conductance_per_fOhm_m2": 0.1207, "perfect_crystal's_ballistic_conductance_per_fOhm_m2": {"lower TiSi2": 0.525, "upper IrAl": 0.322}, "percent_of_channels_reflected": {"lower TiSi2": 77.0, "upper IrAl": 62.6}, "percent_that_must_reflect_for_want_of_a_channel_at_the_same_wavevector_of_this_cell": {"lower TiSi2": 39.0, "upper IrAl": 1.0}, "change_in_the_resistance_on_every_other_k_point_percent": 4.5}, "LAK": {"specific_resistance_fOhm_m2": 7.34, "conductance_per_fOhm_m2": 0.09941, "perfect_crystal's_ballistic_conductance_per_fOhm_m2": {"lower TiSi2": 0.529, "upper IrAl": 0.281}, "percent_of_channels_reflected": {"lower TiSi2": 81.2, "upper IrAl": 64.7}, "percent_that_must_reflect_for_want_of_a_channel_at_the_same_wavevector_of_this_cell": {"lower TiSi2": 47.0, "upper IrAl": 0.0}, "change_in_the_resistance_on_every_other_k_point_percent": 2.1}, "PBEsol+SOC": {"specific_resistance_fOhm_m2": 6.35, "conductance_per_fOhm_m2": 0.1118, "perfect_crystal's_ballistic_conductance_per_fOhm_m2": {"lower TiSi2": 0.525, "upper IrAl": 0.304}, "percent_of_channels_reflected": {"lower TiSi2": 78.7, "upper IrAl": 63.3}, "percent_that_must_reflect_for_want_of_a_channel_at_the_same_wavevector_of_this_cell": {"lower TiSi2": 43.0, "upper IrAl": 2.0}, "program's_estimate_of_the_k_sum's_error_in_the_conductance_percent": 0.9}}, "range_across_methods_as_percent_of_their_mean": 24.2, "what_it_adds_to_a_via_of_10_by_10_nm_in_r²SCAN_ohm": 61.8, "specific_resistance_if_the_join_scattered_every_electron_at_random_from_r²SCAN's_leads_fOhm_m2": 2.57}, "adhesion": {"lower TiSi2 | upper IrAl": {"work_of_adhesion_J_m2": {"r²SCAN": 2.93, "PBEsol": 3.11, "RPBE": 2.42}, "work_functions_of_the_parted_faces_in_r²SCAN_eV": {"lower half": 3.67, "upper half": 5.1}}}, "with_copper_for_comparison": {"Cu(111) | C54 TiSi2(001)": {"specific_resistance_fOhm_m2": {"r²SCAN": 1.87, "PBEsol": 1.87, "LAK": 1.88}, "work_of_adhesion_J_m2": {"r²SCAN": 2.52, "PBEsol": 2.77, "RPBE": 1.93}}, "Cu(111) | IrAl(110)": {"specific_resistance_fOhm_m2": {"r²SCAN": 5.2, "PBEsol": 4.75, "LAK": 6.27, "PBEsol+SOC": 5.09}, "work_of_adhesion_J_m2": {"r²SCAN": 3.13, "PBEsol": 3.31, "RPBE": 2.43}}}, "bonds_and_charges_in_r²SCAN": {"lower TiSi2 | upper IrAl": {"spacing_of_the_two_first_layers_A": 2.16, "their_ranges_of_heights_A": [0.4, 0.44], "pairs_of_the_two_materials": {"Si-Al": {"shortest_A": 2.59, "within_2.78_A": {"per_nm2": 6.0, "mean_A": 2.64}}, "Si-Ir": {"shortest_A": 2.35, "within_3.02_A": {"per_nm2": 13.0, "mean_A": 2.46}}, "Ti-Al": {"shortest_A": 2.52, "within_3.19_A": {"per_nm2": 7.0, "mean_A": 2.79}}, "Ti-Ir": {"shortest_A": 2.99, "within_3.43_A": {"per_nm2": 12.0, "mean_A": 3.13}}}, "atoms_at_the_interface": {"lower TiSi2": {"Si": {"atoms": 10, "mean_bader_charge_e": -0.27}, "Ti": {"atoms": 5, "mean_bader_charge_e": 1.22}}, "upper IrAl": {"Ir": {"atoms": 7, "mean_bader_charge_e": -2.34}, "Al": {"atoms": 7, "mean_bader_charge_e": 2.03}}}}, "the leads' deeper relaxed planes": {"lower TiSi2": {"Si": {"atoms": 20, "mean_bader_charge_e": -0.62}, "Ti": {"atoms": 10, "mean_bader_charge_e": 1.25}}, "upper IrAl": {"Ir": {"atoms": 16, "mean_bader_charge_e": -2.38}, "Al": {"atoms": 16, "mean_bader_charge_e": 2.31}}}, "net_bader_charge_e_per_nm2": {"lower TiSi2": 3.6, "upper IrAl": -3.6}}, "notes": ["r²SCAN found moments of up to 0.4 μB in the lower half, counting the slab's far faces. The other methods' single points lost them, so those moments may be an artefact of r²SCAN."], "structure": {"about": "The relaxed slab. Its first 30 atoms and its next 32 are perfect crystal, which the lower and the upper lead continue.", "cell_A": [[8.366, 0.0, 0.0], [-4.1523, 11.934, 0.0], [0.0, 0.0, 33.0]], "atoms_A": [["Si", 1.443, 11.906, 8.629], ["Si", 1.418, 2.359, 8.629], ["Si", 5.607, 4.746, 8.629], ["Si", 1.431, 7.133, 8.629], ["Si", -2.746, 9.519, 8.629], ["Si", 2.771, 0.028, 8.629], ["Si", 6.96, 2.415, 8.629], ["Si", 2.783, 4.801, 8.629], ["Si", -1.394, 7.188, 8.629], ["Si", 2.795, 9.575, 8.629], ["Ti", 4.189, 2.387, 8.633], ["Ti", 0.012, 4.774, 8.633], ["Ti", 4.201, 7.16, 8.633], ["Ti", 0.025, 9.547, 8.633], ["Ti", 0.0, 0.0, 8.633], ["Si", 0.707, 10.768, 6.504], ["Si", 0.682, 1.221, 6.504], ["Si", 4.872, 3.608, 6.504], ["Si", 0.695, 5.995, 6.504], ["Si", 4.884, 8.382, 6.504], ["Si", 3.507, 1.166, 6.504], ["Si", -0.67, 3.552, 6.504], ["Si", 3.519, 5.939, 6.504], ["Si", -0.658, 8.326, 6.504], ["Si", 3.531, 10.713, 6.504], ["Ti", 6.278, 1.193, 6.5], ["Ti", 2.101, 3.58, 6.5], ["Ti", -2.076, 5.967, 6.5], ["Ti", 2.113, 8.354, 6.5], ["Ti", -2.064, 10.741, 6.5], ["Ir", -2.071, 11.399, 23.552], ["Ir", 2.112, 11.399, 23.552], ["Ir", 2.089, 2.448, 23.552], ["Ir", 6.272, 2.448, 23.552], ["Ir", 2.097, 5.432, 23.552], ["Ir", 6.28, 5.432, 23.552], ["Ir", 2.104, 8.415, 23.552], ["Ir", -2.079, 8.415, 23.552], ["Al", -0.006, 0.956, 23.552], ["Al", 4.177, 0.956, 23.552], ["Al", 0.001, 3.94, 23.552], ["Al", 4.184, 3.94, 23.552], ["Al", 0.009, 6.923, 23.552], ["Al", 4.192, 6.923, 23.552], ["Al", 0.017, 9.907, 23.552], ["Al", 4.2, 9.907, 23.552], ["Ir", 4.203, 11.399, 25.68], ["Ir", 0.02, 11.399, 25.68], ["Ir", -0.003, 2.448, 25.68], ["Ir", 4.18, 2.448, 25.68], ["Ir", 0.005, 5.432, 25.68], ["Ir", 4.188, 5.432, 25.68], ["Ir", 0.013, 8.415, 25.68], ["Ir", 4.196, 8.415, 25.68], ["Al", 6.268, 0.956, 25.68], ["Al", 2.085, 0.956, 25.68], ["Al", 6.276, 3.94, 25.68], ["Al", 2.093, 3.94, 25.68], ["Al", -2.083, 6.923, 25.68], ["Al", 2.1, 6.923, 25.68], ["Al", -2.075, 9.907, 25.68], ["Al", 2.108, 9.907, 25.68], ["Si", 4.88, 8.287, 14.919], ["Si", 0.658, 10.458, 15.074], ["Si", 0.579, 1.132, 15.095], ["Si", 4.757, 3.724, 15.06], ["Si", 0.665, 6.326, 15.052], ["Si", 3.52, 10.62, 14.953], ["Si", 3.631, 1.064, 15.108], ["Si", -0.583, 3.642, 15.088], ["Si", 3.523, 6.073, 14.925], ["Si", -0.807, 8.387, 15.072], ["Ti", -2.066, 10.783, 14.928], ["Ti", 6.282, 1.14, 15.264], ["Ti", 2.098, 3.582, 14.969], ["Ti", 6.282, 5.944, 14.918], ["Ti", 2.149, 8.37, 14.859], ["Si", -0.624, 10.714, 12.89], ["Si", 7.629, 1.176, 13.002], ["Si", 3.533, 3.514, 12.888], ["Si", -0.642, 5.946, 12.872], ["Si", 3.534, 8.319, 12.798], ["Si", -3.496, 10.774, 12.851], ["Si", 4.911, 1.22, 13.01], ["Si", 0.676, 3.615, 12.914], ["Si", 4.863, 6.003, 12.831], ["Si", 0.639, 8.395, 12.846], ["Ti", 2.1, 1.179, 13.003], ["Ti", 6.278, 3.613, 13.0], ["Ti", 2.085, 5.975, 12.874], ["Ti", -2.084, 8.36, 12.834], ["Ti", 2.103, 10.726, 12.902], ["Si", -1.385, 9.617, 10.748], ["Si", 6.94, 0.051, 10.789], ["Si", 2.757, 2.404, 10.797], ["Si", -1.412, 4.79, 10.783], ["Si", 2.783, 7.179, 10.743], ["Si", -2.728, 11.922, 10.79], ["Si", 5.628, 2.347, 10.812], ["Si", 1.43, 4.71, 10.762], ["Si", 5.621, 7.114, 10.737], ["Si", 1.435, 9.508, 10.759], ["Ti", 4.198, 0.026, 10.787], ["Ti", -0.005, 2.372, 10.8], ["Ti", 4.19, 4.749, 10.753], ["Ti", 0.013, 7.147, 10.738], ["Ti", 4.213, 9.561, 10.733], ["Ir", 4.276, 11.409, 17.034], ["Ir", 0.024, 11.573, 17.085], ["Ir", 0.012, 2.363, 17.089], ["Ir", 4.129, 2.519, 17.036], ["Ir", -0.009, 5.21, 17.047], ["Ir", 4.217, 5.449, 17.12], ["Ir", 4.169, 8.442, 17.195], ["Al", 2.088, 0.957, 17.266], ["Al", 6.254, 3.863, 17.25], ["Al", 2.099, 3.926, 17.471], ["Al", -1.938, 7.047, 17.26], ["Al", 2.001, 6.953, 17.203], ["Al", -1.916, 9.83, 17.303], ["Al", 2.034, 9.941, 17.206], ["Ir", 2.108, 11.398, 19.281], ["Ir", -2.06, 11.409, 19.336], ["Ir", 6.271, 2.437, 19.299], ["Ir", 2.09, 2.413, 19.376], ["Ir", 6.294, 5.433, 19.3], ["Ir", 2.09, 5.46, 19.342], ["Ir", -2.072, 8.421, 19.337], ["Ir", 2.09, 8.411, 19.313], ["Al", 4.225, 0.974, 19.26], ["Al", -0.054, 0.923, 19.243], ["Al", 4.203, 3.935, 19.297], ["Al", -0.013, 3.904, 19.31], ["Al", 4.198, 6.939, 19.269], ["Al", 0.012, 6.961, 19.206], ["Al", 4.191, 9.935, 19.26], ["Al", 0.039, 9.891, 19.201], ["Ir", 0.022, 11.398, 21.412], ["Ir", 4.202, 11.4, 21.416], ["Ir", 4.181, 2.446, 21.425], ["Ir", -0.003, 2.434, 21.424], ["Ir", 4.19, 5.435, 21.413], ["Ir", 0.005, 5.436, 21.41], ["Ir", 4.199, 8.421, 21.436], ["Ir", 0.008, 8.42, 21.418], ["Al", 2.088, 0.938, 21.475], ["Al", 6.266, 0.946, 21.433], ["Al", 2.09, 3.945, 21.468], ["Al", 6.279, 3.926, 21.425], ["Al", 2.1, 6.949, 21.461], ["Al", -2.081, 6.922, 21.453], ["Al", 2.107, 9.919, 21.414], ["Al", -2.074, 9.908, 21.458]]}, "run_times": ["r²SCAN relaxation of a bulk crystal, in our DFT code, 2 runs (2 to 6 atoms): 9 to 30 s each on 16 vCPUs (AMD EPYC).", "r²SCAN relaxation of the bulk crystals on their common plane lattice, in our DFT code (6 atoms): 63 s on 16 vCPUs (AMD EPYC).", "search for the stack's forms with the learned potentials PET-MAD-XS and PET-MAD, 2 runs (155 atoms): 584 to 1,086 s each on 16 vCPUs (AMD EPYC).", "r²SCAN relaxation of the stack, in our DFT code, 7 runs (151 to 155 atoms): 183 to 628 s each on 32 vCPUs (AMD EPYC, AMD EPYC 9755, Intel Xeon).", "r²SCAN single point of a strained bulk crystal, in our DFT code (2 atoms): 101 s on 16 vCPUs (Intel Xeon).", "r²SCAN single point, in our DFT code (153 atoms): 2,919 s on 32 vCPUs (Intel Xeon).", "r²SCAN relaxation of one of the parted halves, in our DFT code, 2 runs (75 to 80 atoms): 134 to 172 s each on 16 vCPUs (AMD EPYC, Intel Xeon).", "r²SCAN single point, in our DFT code, 2 runs (75 to 80 atoms): 1,227 to 4,544 s each on 16 vCPUs (AMD EPYC, Intel Xeon).", "PBEsol relaxation of a bulk crystal, in our DFT code, 2 runs (2 to 6 atoms): 21 to 27 s each on 16 vCPUs (AMD EPYC, Intel Xeon).", "PBEsol single point, in our DFT code, 2 runs (75 to 80 atoms): 399 to 600 s each on 16 vCPUs (AMD EPYC, Intel Xeon).", "RPBE relaxation of a bulk crystal, in our DFT code, 2 runs (2 to 6 atoms): 15 to 35 s each on 16 vCPUs (AMD EPYC).", "RPBE single point, in our DFT code, 2 runs (75 to 80 atoms): 619 to 760 s each on 16 vCPUs (Intel Xeon).", "PBEsol single point, in our DFT code (153 atoms): 1,003 s on 32 vCPUs (Intel Xeon).", "RPBE single point, in our DFT code (153 atoms): 515 s on 32 vCPUs (AMD EPYC).", "PBEsol single point of a strained bulk crystal, in our DFT code (2 atoms): 62 s on 16 vCPUs (Intel Xeon).", "RPBE single point of a strained bulk crystal, in our DFT code (2 atoms): 118 s on 16 vCPUs (Intel Xeon).", "r²SCAN transmission in our DFT code (323 atoms): 205 s on one H100.", "PBEsol transmission in our DFT code (323 atoms): 95 s on one H100.", "LAK transmission in our DFT code (323 atoms): 180 s on one H100.", "PBEsol+SOC transmission in our DFT code, 2 runs (323 atoms): 528 to 4,457 s each on one H100."]}